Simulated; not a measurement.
{"material": "amorphous Sc₀.₆Ti₀.₄O₁.₇ on 4H-SiC", "family": "amorphous insulators on GaN and silicon carbide", "design": {"channel": "4H-SiC", "host": "Sc", "guest": "Ti", "share": 0.4, "nitrogen": 0}, "what": "one periodic stack of amorphous Sc₀.₆Ti₀.₄O₁.₇ and 4H-SiC(0001), with two interfaces", "formula": "Sc22Ti15C120H24O75Si120", "method": "Quenched from the melt with the learned potential PET-MAD, and partly relaxed in r²SCAN with the channel's inner planes held. The barriers use this stack's line-up, HSE06 edges for the channel, and dielectric-dependent PBE0 edges for the vibrating glass. The channel is two mirrored halves, whose backs are capped with hydrogen and face each other across a gap.", "check_against_measurements": {"summary": "Barriers for holes were compared with 18 photoemission values from three groups, mostly of simple oxides on GaN. A change of insulator within one group's values was 0.63 eV off, against 1.03 eV for predicting no change, but among the metal oxides alone it was hardly better than predicting no change. Barriers for electrons failed the same check (1.6 eV off, no better than no change), and oxynitrides, the interface's own dipole and the other properties are unchecked.", "properties": {"barrier for holes": {"bar": "missed, with an error in a change of 0.63 eV, where 0.5 was allowed and predicting no change gives 1.03", "least_change_taken_as_resolved": "0.65 eV"}}, "failed": {"barrier for electrons": "an error in a change of 1.63 eV, against a bar of 0.50 and 1.60 for predicting no change"}}, "known_limit": "Against 12 measured cases on GaN and SiC, ten of this method's conduction edges were within about 0.8 eV, as often high as low. MgO's was about 3 eV too low, and that of an oxide of Al and Ti 1.5 eV too high. So a change in the barrier for electrons between insulators was no better than predicting none.", "caveats": ["By our own rule, a cell is partly crystallised if its cations' strongest Bragg peak is over half a perfect crystal's. Glassy ones have 0.15 to 0.4 of it, and some lie between.", "The hybrid's gaps of these glasses can miss those of real films by about 2 eV either way. Silica's is 9.9 eV against a measured 8.9 (Afanas'ev and Stesmans, 2000), and MgO's barriers on GaN are 2.3 eV for holes and 0.1 for electrons, against a measured 1.2 and 2.8 (Supardan and colleagues, 2019)."], "quench_ps": 13.8, "partly_crystallised": false, "strongest_bragg_peak_of_the_cations": 0.349, "barriers_ev": {"electrons": 0.045, "holes": 2.049}, "r2scan_gap_at_one_k_point_ev": 1.935, "largest_force_left_ev_angstrom": 0.058, "structure_from_learned_potential": {"lattice_angstrom": [[9.228, 5.328, 0.0], [-9.228, 5.328, 0.0], [0.0, 0.0, 43.385]], "sites_fractional": [["Si", 0.9975, 0.4996, 0.6315], ["Si", 0.1638, 0.835, 0.6324], ["Si", 0.9985, 0.0037, 0.6322], ["Si", 0.1663, 0.3343, 0.6316], ["Si", 0.3332, 0.6686, 0.6323], ["Si", 0.3321, 0.1657, 0.6314], ["Si", 0.5011, 0.5015, 0.6328], ["Si", 0.6685, 0.8336, 0.6316], ["Si", 0.4957, 0.9946, 0.6321], ["Si", 0.6618, 0.3294, 0.6311], ["Si", 0.8332, 0.6694, 0.6326], ["Si", 0.8303, 0.1645, 0.6317], ["C", 0.1656, 0.6673, 0.6178], ["C", 0.3322, 0.9992, 0.6171], ["C", 0.1663, 0.1678, 0.6174], ["C", 0.3333, 0.5016, 0.6179], ["C", 0.5, 0.8317, 0.6176], ["C", 0.4979, 0.3336, 0.6172], ["C", 0.6669, 0.667, 0.6173], ["C", 0.8323, 0.0005, 0.6168], ["C", 0.6634, 0.1634, 0.6173], ["C", 0.8306, 0.5001, 0.618], ["C", 0.9979, 0.8355, 0.6174], ["C", 0.9981, 0.3325, 0.6176], ["Si", 0.1665, 0.6668, 0.574], ["Si", 0.3331, 0.9998, 0.5738], ["Si", 0.1664, 0.1666, 0.5738], ["Si", 0.3336, 0.5004, 0.5741], ["Si", 0.5, 0.833, 0.5738], ["Si", 0.4995, 0.3336, 0.5738], ["Si", 0.6669, 0.6668, 0.5739], ["Si", 0.8332, 0.9998, 0.5736], ["Si", 0.6659, 0.1658, 0.5738], ["Si", 0.8327, 0.5003, 0.574], ["Si", 0.9994, 0.8338, 0.574], ["Si", 0.9995, 0.333, 0.5738], ["C", 0.1667, 0.5, 0.5592], ["C", 0.3333, 0.8333, 0.5592], ["C", 0.1667, 1.0, 0.5592], ["C", 0.3333, 0.3333, 0.5592], ["C", 0.5, 0.6667, 0.5592], ["C", 0.5, 0.1667, 0.5592], ["C", 0.6667, 0.5, 0.5592], ["C", 0.8333, 0.8333, 0.5592], ["C", 0.6667, 1.0, 0.5592], ["C", 0.8333, 0.3333, 0.5592], ["C", 0.0, 0.6667, 0.5592], ["C", 0.0, 0.1667, 0.5592], ["Si", 0.1667, 0.5, 0.5156], ["Si", 0.3333, 0.8333, 0.5156], ["Si", 0.1667, 1.0, 0.5156], ["Si", 0.3333, 0.3333, 0.5156], ["Si", 0.5, 0.6667, 0.5156], ["Si", 0.5, 0.1667, 0.5156], ["Si", 0.6667, 0.5, 0.5156], ["Si", 0.8333, 0.8333, 0.5156], ["Si", 0.6667, 1.0, 0.5156], ["Si", 0.8333, 0.3333, 0.5156], ["Si", 0.0, 0.6667, 0.5156], ["Si", 0.0, 0.1667, 0.5156], ["C", 0.1667, 0.6667, 0.501], ["C", 0.3333, 0.0, 0.501], ["C", 0.1667, 0.1667, 0.501], ["C", 0.3333, 0.5, 0.501], ["C", 0.5, 0.8333, 0.501], ["C", 0.5, 0.3333, 0.501], ["C", 0.6667, 0.6667, 0.501], ["C", 0.8333, 0.0, 0.501], ["C", 0.6667, 0.1667, 0.501], ["C", 0.8333, 0.5, 0.501], ["C", 0.0, 0.8333, 0.501], ["C", 0.0, 0.3333, 0.501], ["Si", 0.1667, 0.6667, 0.4575], ["Si", 0.3333, 0.0, 0.4575], ["Si", 0.1667, 0.1667, 0.4575], ["Si", 0.3333, 0.5, 0.4575], ["Si", 0.5, 0.8333, 0.4575], ["Si", 0.5, 0.3333, 0.4575], ["Si", 0.6667, 0.6667, 0.4575], ["Si", 0.8333, 0.0, 0.4575], ["Si", 0.6667, 0.1667, 0.4575], ["Si", 0.8333, 0.5, 0.4575], ["Si", 0.0, 0.8333, 0.4575], ["Si", 0.0, 0.3333, 0.4575], ["C", 1.0, 0.5, 0.4432], ["C", 0.1667, 0.8333, 0.4432], ["C", 0.0, 0.0, 0.4432], ["C", 0.1667, 0.3333, 0.4432], ["C", 0.3333, 0.6667, 0.4432], ["C", 0.3333, 0.1667, 0.4432], ["C", 0.5, 0.5, 0.4432], ["C", 0.6667, 0.8333, 0.4432], ["C", 0.5, 1.0, 0.4432], ["C", 0.6667, 0.3333, 0.4432], ["C", 0.8333, 0.6667, 0.4432], ["C", 0.8333, 0.1667, 0.4432], ["Si", 1.0, 0.5, 0.3995], ["Si", 0.1667, 0.8333, 0.3995], ["Si", 0.0, 0.0, 0.3995], ["Si", 0.1667, 0.3333, 0.3995], ["Si", 0.3333, 0.6667, 0.3995], ["Si", 0.3333, 0.1667, 0.3995], ["Si", 0.5, 0.5, 0.3995], ["Si", 0.6667, 0.8333, 0.3995], ["Si", 0.5, 1.0, 0.3995], ["Si", 0.6667, 0.3333, 0.3995], ["Si", 0.8333, 0.6667, 0.3995], ["Si", 0.8333, 0.1667, 0.3995], ["C", 0.1667, 0.6667, 0.385], ["C", 0.3333, 0.0, 0.385], ["C", 0.1667, 0.1667, 0.385], ["C", 0.3333, 0.5, 0.385], ["C", 0.5, 0.8333, 0.385], ["C", 0.5, 0.3333, 0.385], ["C", 0.6667, 0.6667, 0.385], ["C", 0.8333, 0.0, 0.385], ["C", 0.6667, 0.1667, 0.385], ["C", 0.8333, 0.5, 0.385], ["C", 0.0, 0.8333, 0.385], ["C", 0.0, 0.3333, 0.385], ["H", 0.1667, 0.6667, 0.3603], ["H", 0.3333, 0.0, 0.3603], ["H", 0.1667, 0.1667, 0.3603], ["H", 0.3333, 0.5, 0.3603], ["H", 0.5, 0.8333, 0.3603], ["H", 0.5, 0.3333, 0.3603], ["H", 0.6667, 0.6667, 0.3603], ["H", 0.8333, 0.0, 0.3603], ["H", 0.6667, 0.1667, 0.3603], ["H", 0.8333, 0.5, 0.3603], ["H", 0.0, 0.8333, 0.3603], ["H", 0.0, 0.3333, 0.3603], ["Si", 0.0016, 0.5029, 0.0005], ["Si", 0.1636, 0.8357, 0.9983], ["Si", 0.0005, 0.0041, 0.0009], ["Si", 0.1701, 0.3386, 0.0002], ["Si", 0.3354, 0.6728, 0.9994], ["Si", 0.3337, 0.1692, 0.0001], ["Si", 0.5029, 0.5041, 0.9998], ["Si", 0.6671, 0.838, 0.9993], ["Si", 0.5013, 0.0018, 0.9996], ["Si", 0.6744, 0.3387, 0.9989], ["Si", 0.8342, 0.67, 0.999], ["Si", 0.8358, 0.1726, 0.999], ["C", 0.1677, 0.6709, 0.014], ["C", 0.3329, 0.0017, 0.0131], ["C", 0.1683, 0.1704, 0.0148], ["C", 0.3364, 0.5053, 0.0141], ["C", 0.5016, 0.8364, 0.0147], ["C", 0.5034, 0.3362, 0.0133], ["C", 0.6676, 0.6707, 0.0138], ["C", 0.8334, 0.0041, 0.0139], ["C", 0.6681, 0.1694, 0.0138], ["C", 0.8362, 0.5047, 0.0146], ["C", 0.0, 0.8365, 0.0142], ["C", 0.0023, 0.3362, 0.0143], ["Si", 0.1668, 0.6677, 0.0577], ["Si", 0.333, 0.0, 0.0575], ["Si", 0.1671, 0.1675, 0.0582], ["Si", 0.334, 0.5011, 0.0578], ["Si", 0.5002, 0.8336, 0.058], ["Si", 0.5008, 0.3338, 0.0576], ["Si", 0.6666, 0.6673, 0.0577], ["Si", 0.833, 0.0007, 0.0578], ["Si", 0.667, 0.1672, 0.0576], ["Si", 0.8338, 0.5009, 0.0579], ["Si", 0.0, 0.8335, 0.0578], ["Si", 0.0002, 0.3337, 0.0579], ["C", 0.1667, 0.5, 0.0724], ["C", 0.3333, 0.8333, 0.0724], ["C", 0.1667, 1.0, 0.0724], ["C", 0.3333, 0.3333, 0.0724], ["C", 0.5, 0.6667, 0.0724], ["C", 0.5, 0.1667, 0.0724], ["C", 0.6667, 0.5, 0.0724], ["C", 0.8333, 0.8333, 0.0724], ["C", 0.6667, 1.0, 0.0724], ["C", 0.8333, 0.3333, 0.0724], ["C", 0.0, 0.6667, 0.0724], ["C", 0.0, 0.1667, 0.0724], ["Si", 0.1667, 0.5, 0.1161], ["Si", 0.3333, 0.8333, 0.1161], ["Si", 0.1667, 1.0, 0.1161], ["Si", 0.3333, 0.3333, 0.1161], ["Si", 0.5, 0.6667, 0.1161], ["Si", 0.5, 0.1667, 0.1161], ["Si", 0.6667, 0.5, 0.1161], ["Si", 0.8333, 0.8333, 0.1161], ["Si", 0.6667, 1.0, 0.1161], ["Si", 0.8333, 0.3333, 0.1161], ["Si", 0.0, 0.6667, 0.1161], ["Si", 0.0, 0.1667, 0.1161], ["C", 0.1667, 0.6667, 0.1306], ["C", 0.3333, 0.0, 0.1306], ["C", 0.1667, 0.1667, 0.1306], ["C", 0.3333, 0.5, 0.1306], ["C", 0.5, 0.8333, 0.1306], ["C", 0.5, 0.3333, 0.1306], ["C", 0.6667, 0.6667, 0.1306], ["C", 0.8333, 0.0, 0.1306], ["C", 0.6667, 0.1667, 0.1306], ["C", 0.8333, 0.5, 0.1306], ["C", 0.0, 0.8333, 0.1306], ["C", 0.0, 0.3333, 0.1306], ["Si", 0.1667, 0.6667, 0.1741], ["Si", 0.3333, 0.0, 0.1741], ["Si", 0.1667, 0.1667, 0.1741], ["Si", 0.3333, 0.5, 0.1741], ["Si", 0.5, 0.8333, 0.1741], ["Si", 0.5, 0.3333, 0.1741], ["Si", 0.6667, 0.6667, 0.1741], ["Si", 0.8333, 0.0, 0.1741], ["Si", 0.6667, 0.1667, 0.1741], ["Si", 0.8333, 0.5, 0.1741], ["Si", 0.0, 0.8333, 0.1741], ["Si", 0.0, 0.3333, 0.1741], ["C", 1.0, 0.5, 0.1885], ["C", 0.1667, 0.8333, 0.1885], ["C", 0.0, 0.0, 0.1885], ["C", 0.1667, 0.3333, 0.1885], ["C", 0.3333, 0.6667, 0.1885], ["C", 0.3333, 0.1667, 0.1885], ["C", 0.5, 0.5, 0.1885], ["C", 0.6667, 0.8333, 0.1885], ["C", 0.5, 1.0, 0.1885], ["C", 0.6667, 0.3333, 0.1885], ["C", 0.8333, 0.6667, 0.1885], ["C", 0.8333, 0.1667, 0.1885], ["Si", 1.0, 0.5, 0.2321], ["Si", 0.1667, 0.8333, 0.2321], ["Si", 0.0, 0.0, 0.2321], ["Si", 0.1667, 0.3333, 0.2321], ["Si", 0.3333, 0.6667, 0.2321], ["Si", 0.3333, 0.1667, 0.2321], ["Si", 0.5, 0.5, 0.2321], ["Si", 0.6667, 0.8333, 0.2321], ["Si", 0.5, 1.0, 0.2321], ["Si", 0.6667, 0.3333, 0.2321], ["Si", 0.8333, 0.6667, 0.2321], ["Si", 0.8333, 0.1667, 0.2321], ["C", 0.1667, 0.6667, 0.2467], ["C", 0.3333, 0.0, 0.2467], ["C", 0.1667, 0.1667, 0.2467], ["C", 0.3333, 0.5, 0.2467], ["C", 0.5, 0.8333, 0.2467], ["C", 0.5, 0.3333, 0.2467], ["C", 0.6667, 0.6667, 0.2467], ["C", 0.8333, 0.0, 0.2467], ["C", 0.6667, 0.1667, 0.2467], ["C", 0.8333, 0.5, 0.2467], ["C", 0.0, 0.8333, 0.2467], ["C", 0.0, 0.3333, 0.2467], ["H", 0.1667, 0.6667, 0.2713], ["H", 0.3333, 0.0, 0.2713], ["H", 0.1667, 0.1667, 0.2713], ["H", 0.3333, 0.5, 0.2713], ["H", 0.5, 0.8333, 0.2713], ["H", 0.5, 0.3333, 0.2713], ["H", 0.6667, 0.6667, 0.2713], ["H", 0.8333, 0.0, 0.2713], ["H", 0.6667, 0.1667, 0.2713], ["H", 0.8333, 0.5, 0.2713], ["H", 0.0, 0.8333, 0.2713], ["H", 0.0, 0.3333, 0.2713], ["Sc", 0.5946, 0.862, 0.8139], ["O", 0.9958, 0.0151, 0.6702], ["O", 0.8598, 0.2813, 0.7828], ["O", 0.1532, 0.8389, 0.6693], ["O", 0.7164, 0.5153, 0.7229], ["Sc", 0.0121, 0.8561, 0.6963], ["Sc", 0.2203, 0.3173, 0.8742], ["O", 0.0045, 0.5016, 0.9626], ["O", 0.1265, 0.6128, 0.8399], ["O", 0.4876, 0.1689, 0.8626], ["O", 0.6562, 0.0119, 0.9089], ["O", 0.9265, 0.5766, 0.795], ["Ti", 0.3924, 0.6661, 0.8827], ["O", 0.6502, 0.0702, 0.8337], ["O", 0.4247, 0.7538, 0.8467], ["O", 0.775, 0.9764, 0.7826], ["Ti", 0.5811, 0.368, 0.7485], ["O", 0.1996, 0.3739, 0.7295], ["O", 0.8905, 0.2683, 0.9019], ["O", 0.8333, 0.8672, 0.7221], ["O", 0.66, 0.2464, 0.7269], ["O", 0.3308, 0.1032, 0.7811], ["O", 0.6531, 0.3121, 0.6687], ["Ti", 0.2167, 0.9489, 0.7525], ["O", 0.6691, 0.7194, 0.8262], ["Sc", 0.811, 0.4194, 0.7002], ["O", 0.5587, 0.5066, 0.7702], ["O", 0.4978, 0.4952, 0.9609], ["O", 0.986, 0.7898, 0.8448], ["O", 0.6239, 0.9654, 0.7181], ["O", 0.9815, 0.4402, 0.7284], ["Sc", 0.7049, 0.6964, 0.9307], ["Ti", 0.0987, 0.7515, 0.8221], ["Sc", 0.656, 0.6553, 0.6995], ["O", 0.2804, 0.9279, 0.8358], ["Sc", 0.8237, 0.8093, 0.8606], ["O", 0.262, 0.6695, 0.7283], ["Ti", 0.3371, 0.3356, 0.9426], ["O", 0.8539, 0.0029, 0.8486], ["O", 0.6195, 0.278, 0.7851], ["Sc", 0.0168, 0.452, 0.8718], ["O", 0.4825, 0.979, 0.6698], ["Sc", 0.0743, 0.6275, 0.7569], ["O", 0.04, 0.1862, 0.7829], ["O", 0.3268, 0.1786, 0.9616], ["Sc", 0.8692, 0.0909, 0.9246], ["O", 0.8244, 0.6703, 0.9618], ["O", 0.3225, 0.3877, 0.7979], ["Sc", 0.4755, 0.0776, 0.8103], ["Sc", 0.2312, 0.228, 0.7018], ["Sc", 0.6784, 0.1656, 0.8765], ["O", 0.5026, 0.9892, 0.9621], ["Sc", 0.2063, 0.1702, 0.8012], ["O", 0.8848, 0.8917, 0.91], ["Ti", 0.5331, 0.5375, 0.8133], ["O", 0.0422, 0.9504, 0.7823], ["O", 0.4452, 0.6603, 0.7939], ["O", 0.9005, 0.1386, 0.7314], ["O", 0.8311, 0.3419, 0.8439], ["O", 0.1897, 0.3464, 0.9623], ["Sc", 0.2597, 0.5342, 0.8207], ["O", 0.1067, 0.1624, 0.9116], ["Sc", 0.3703, 0.5418, 0.7559], ["Ti", 0.7802, 0.4069, 0.8095], ["Sc", 0.1611, 0.6768, 0.9357], ["O", 0.9924, 0.4919, 0.6695], ["Ti", 0.4236, 0.8041, 0.707], ["O", 0.3355, 0.6877, 0.9617], ["O", 0.3342, 0.1666, 0.6693], ["O", 0.1988, 0.9586, 0.902], ["O", 0.642, 0.4516, 0.83], ["O", 0.4062, 0.4973, 0.8517], ["Ti", 0.0727, 0.9867, 0.9259], ["O", 0.8355, 0.6777, 0.6709], ["O", 0.8453, 0.1877, 0.9612], ["O", 0.1498, 0.8309, 0.9605], ["O", 0.0009, 0.0118, 0.9633], ["O", 0.3614, 0.9596, 0.7258], ["O", 0.2225, 0.1549, 0.848], ["O", 0.513, 0.5126, 0.67], ["Ti", 0.291, 0.046, 0.8664], ["O", 0.8226, 0.1495, 0.6696], ["Ti", 0.5133, 0.8658, 0.9337], ["O", 0.4991, 0.683, 0.7213], ["Sc", 0.585, 0.4163, 0.8773], ["O", 0.695, 0.341, 0.9018], ["O", 0.3947, 0.3472, 0.9026], ["Ti", 0.7939, 0.0062, 0.6982], ["O", 0.0571, 0.7729, 0.7327], ["O", 0.1704, 0.3404, 0.6697], ["O", 0.9791, 0.5494, 0.9084], ["O", 0.6783, 0.8372, 0.6699], ["O", 0.6628, 0.8417, 0.9608], ["Sc", 0.6866, 0.1014, 0.7568], ["Sc", 0.4822, 0.137, 0.6972], ["O", 0.0847, 0.332, 0.8425], ["Ti", 0.9276, 0.9907, 0.7595], ["O", 0.195, 0.8045, 0.7828], ["Sc", 0.8864, 0.1624, 0.8221], ["O", 0.1527, 0.4944, 0.7783], ["O", 0.7025, 0.3485, 0.9618], ["O", 0.1325, 0.0446, 0.7269], ["O", 0.4236, 0.2779, 0.7245], ["O", 0.3493, 0.7925, 0.9076], ["O", 0.5396, 0.7183, 0.9099], ["Sc", 0.1565, 0.4971, 0.6964], ["O", 0.7087, 0.6183, 0.8891], ["Ti", 0.8419, 0.3834, 0.9312], ["Ti", 0.0244, 0.3233, 0.7577], ["O", 0.2147, 0.4999, 0.8923], ["O", 0.5206, 0.9657, 0.7822], ["O", 0.3291, 0.6731, 0.6708]]}, "structure_after_r2scan": {"lattice_angstrom": [[9.228, 5.328, 0.0], [-9.228, 5.328, 0.0], [0.0, 0.0, 43.385]], "sites_fractional": [["Si", 0.9982, 0.4962, 0.6317], ["Si", 0.165, 0.8325, 0.6323], ["Si", 0.9982, 0.0001, 0.6324], ["Si", 0.1671, 0.3309, 0.6315], ["Si", 0.3338, 0.6647, 0.6318], ["Si", 0.3325, 0.1627, 0.6312], ["Si", 0.5017, 0.4979, 0.6325], ["Si", 0.6672, 0.8295, 0.6316], ["Si", 0.4965, 0.9921, 0.6319], ["Si", 0.6618, 0.3259, 0.6312], ["Si", 0.8339, 0.6666, 0.6322], ["Si", 0.8303, 0.161, 0.632], ["C", 0.1659, 0.6644, 0.6181], ["C", 0.3328, 0.9969, 0.6171], ["C", 0.166, 0.1644, 0.6176], ["C", 0.3338, 0.4983, 0.6178], ["C", 0.5001, 0.8289, 0.6175], ["C", 0.4982, 0.3305, 0.6172], ["C", 0.6672, 0.6644, 0.6172], ["C", 0.832, 0.9972, 0.6172], ["C", 0.6644, 0.161, 0.6173], ["C", 0.8313, 0.497, 0.6183], ["C", 0.9988, 0.8332, 0.6175], ["C", 0.9984, 0.3295, 0.6178], ["Si", 0.1666, 0.6663, 0.5741], ["Si", 0.3333, 0.9995, 0.5738], ["Si", 0.1664, 0.166, 0.5738], ["Si", 0.3336, 0.4998, 0.574], ["Si", 0.5, 0.8324, 0.5737], ["Si", 0.4996, 0.3329, 0.5737], ["Si", 0.6669, 0.6664, 0.5738], ["Si", 0.833, 0.9993, 0.5737], ["Si", 0.6661, 0.1653, 0.5738], ["Si", 0.8329, 0.4997, 0.5741], ["Si", 0.9996, 0.8335, 0.574], ["Si", 0.9995, 0.3324, 0.5739], ["C", 0.1667, 0.5, 0.5592], ["C", 0.3333, 0.8333, 0.5592], ["C", 0.1667, 1.0, 0.5592], ["C", 0.3333, 0.3333, 0.5592], ["C", 0.5, 0.6667, 0.5592], ["C", 0.5, 0.1667, 0.5592], ["C", 0.6667, 0.5, 0.5592], ["C", 0.8333, 0.8333, 0.5592], ["C", 0.6667, 1.0, 0.5592], ["C", 0.8333, 0.3333, 0.5592], ["C", 0.0, 0.6667, 0.5592], ["C", 0.0, 0.1667, 0.5592], ["Si", 0.1667, 0.5, 0.5156], ["Si", 0.3333, 0.8333, 0.5156], ["Si", 0.1667, 1.0, 0.5156], ["Si", 0.3333, 0.3333, 0.5156], ["Si", 0.5, 0.6667, 0.5156], ["Si", 0.5, 0.1667, 0.5156], ["Si", 0.6667, 0.5, 0.5156], ["Si", 0.8333, 0.8333, 0.5156], ["Si", 0.6667, 1.0, 0.5156], ["Si", 0.8333, 0.3333, 0.5156], ["Si", 0.0, 0.6667, 0.5156], ["Si", 0.0, 0.1667, 0.5156], ["C", 0.1667, 0.6667, 0.501], ["C", 0.3333, 0.0, 0.501], ["C", 0.1667, 0.1667, 0.501], ["C", 0.3333, 0.5, 0.501], ["C", 0.5, 0.8333, 0.501], ["C", 0.5, 0.3333, 0.501], ["C", 0.6667, 0.6667, 0.501], ["C", 0.8333, 0.0, 0.501], ["C", 0.6667, 0.1667, 0.501], ["C", 0.8333, 0.5, 0.501], ["C", 0.0, 0.8333, 0.501], ["C", 0.0, 0.3333, 0.501], ["Si", 0.1667, 0.6667, 0.4575], ["Si", 0.3333, 0.0, 0.4575], ["Si", 0.1667, 0.1667, 0.4575], ["Si", 0.3333, 0.5, 0.4575], ["Si", 0.5, 0.8333, 0.4575], ["Si", 0.5, 0.3333, 0.4575], ["Si", 0.6667, 0.6667, 0.4575], ["Si", 0.8333, 0.0, 0.4575], ["Si", 0.6667, 0.1667, 0.4575], ["Si", 0.8333, 0.5, 0.4575], ["Si", 0.0, 0.8333, 0.4575], ["Si", 0.0, 0.3333, 0.4575], ["C", 1.0, 0.5, 0.4432], ["C", 0.1667, 0.8333, 0.4432], ["C", 0.0, 0.0, 0.4432], ["C", 0.1667, 0.3333, 0.4432], ["C", 0.3333, 0.6667, 0.4432], ["C", 0.3333, 0.1667, 0.4432], ["C", 0.5, 0.5, 0.4432], ["C", 0.6667, 0.8333, 0.4432], ["C", 0.5, 1.0, 0.4432], ["C", 0.6667, 0.3333, 0.4432], ["C", 0.8333, 0.6667, 0.4432], ["C", 0.8333, 0.1667, 0.4432], ["Si", 1.0, 0.5, 0.3995], ["Si", 0.1667, 0.8333, 0.3995], ["Si", 0.0, 0.0, 0.3995], ["Si", 0.1667, 0.3333, 0.3995], ["Si", 0.3333, 0.6667, 0.3995], ["Si", 0.3333, 0.1667, 0.3995], ["Si", 0.5, 0.5, 0.3995], ["Si", 0.6667, 0.8333, 0.3995], ["Si", 0.5, 1.0, 0.3995], ["Si", 0.6667, 0.3333, 0.3995], ["Si", 0.8333, 0.6667, 0.3995], ["Si", 0.8333, 0.1667, 0.3995], ["C", 0.1667, 0.6667, 0.385], ["C", 0.3333, 0.0, 0.385], ["C", 0.1667, 0.1667, 0.385], ["C", 0.3333, 0.5, 0.385], ["C", 0.5, 0.8333, 0.385], ["C", 0.5, 0.3333, 0.385], ["C", 0.6667, 0.6667, 0.385], ["C", 0.8333, 0.0, 0.385], ["C", 0.6667, 0.1667, 0.385], ["C", 0.8333, 0.5, 0.385], ["C", 0.0, 0.8333, 0.385], ["C", 0.0, 0.3333, 0.385], ["H", 0.1667, 0.6667, 0.3603], ["H", 0.3333, 0.0, 0.3603], ["H", 0.1667, 0.1667, 0.3603], ["H", 0.3333, 0.5, 0.3603], ["H", 0.5, 0.8333, 0.3603], ["H", 0.5, 0.3333, 0.3603], ["H", 0.6667, 0.6667, 0.3603], ["H", 0.8333, 0.0, 0.3603], ["H", 0.6667, 0.1667, 0.3603], ["H", 0.8333, 0.5, 0.3603], ["H", 0.0, 0.8333, 0.3603], ["H", 0.0, 0.3333, 0.3603], ["Si", 0.0007, 0.5023, 0.0008], ["Si", 0.1619, 0.8363, 0.999], ["Si", 0.9988, 0.003, 0.0009], ["Si", 0.1692, 0.3363, 1.0], ["Si", 0.3331, 0.6713, 0.9995], ["Si", 0.3338, 0.1679, 0.0008], ["Si", 0.5011, 0.5015, 0.9999], ["Si", 0.6664, 0.8362, 0.9998], ["Si", 0.5006, 0.0004, 0.9998], ["Si", 0.6742, 0.3375, 0.9988], ["Si", 0.8333, 0.6685, 0.9994], ["Si", 0.8348, 0.172, 0.9992], ["C", 0.1666, 0.6708, 0.014], ["C", 0.3328, 0.0005, 0.0134], ["C", 0.1674, 0.1688, 0.0148], ["C", 0.3349, 0.5039, 0.0139], ["C", 0.5005, 0.8347, 0.0147], ["C", 0.5034, 0.3351, 0.0135], ["C", 0.6663, 0.6688, 0.0138], ["C", 0.8324, 0.0036, 0.0139], ["C", 0.6671, 0.1682, 0.0138], ["C", 0.8352, 0.5035, 0.0148], ["C", 0.9983, 0.836, 0.0145], ["C", 0.002, 0.3355, 0.0142], ["Si", 0.1665, 0.6676, 0.0578], ["Si", 0.333, 0.9997, 0.0576], ["Si", 0.1666, 0.1669, 0.0581], ["Si", 0.3337, 0.5009, 0.0577], ["Si", 0.5001, 0.8332, 0.058], ["Si", 0.5011, 0.3337, 0.0576], ["Si", 0.6663, 0.6668, 0.0577], ["Si", 0.8327, 0.0006, 0.0578], ["Si", 0.6668, 0.1669, 0.0576], ["Si", 0.8335, 0.5006, 0.0579], ["Si", 0.9997, 0.8334, 0.0579], ["Si", 0.0003, 0.3334, 0.0579], ["C", 0.1667, 0.5, 0.0724], ["C", 0.3333, 0.8333, 0.0724], ["C", 0.1667, 1.0, 0.0724], ["C", 0.3333, 0.3333, 0.0724], ["C", 0.5, 0.6667, 0.0724], ["C", 0.5, 0.1667, 0.0724], ["C", 0.6667, 0.5, 0.0724], ["C", 0.8333, 0.8333, 0.0724], ["C", 0.6667, 1.0, 0.0724], ["C", 0.8333, 0.3333, 0.0724], ["C", 0.0, 0.6667, 0.0724], ["C", 0.0, 0.1667, 0.0724], ["Si", 0.1667, 0.5, 0.1161], ["Si", 0.3333, 0.8333, 0.1161], ["Si", 0.1667, 1.0, 0.1161], ["Si", 0.3333, 0.3333, 0.1161], ["Si", 0.5, 0.6667, 0.1161], ["Si", 0.5, 0.1667, 0.1161], ["Si", 0.6667, 0.5, 0.1161], ["Si", 0.8333, 0.8333, 0.1161], ["Si", 0.6667, 1.0, 0.1161], ["Si", 0.8333, 0.3333, 0.1161], ["Si", 0.0, 0.6667, 0.1161], ["Si", 0.0, 0.1667, 0.1161], ["C", 0.1667, 0.6667, 0.1306], ["C", 0.3333, 0.0, 0.1306], ["C", 0.1667, 0.1667, 0.1306], ["C", 0.3333, 0.5, 0.1306], ["C", 0.5, 0.8333, 0.1306], ["C", 0.5, 0.3333, 0.1306], ["C", 0.6667, 0.6667, 0.1306], ["C", 0.8333, 0.0, 0.1306], ["C", 0.6667, 0.1667, 0.1306], ["C", 0.8333, 0.5, 0.1306], ["C", 0.0, 0.8333, 0.1306], ["C", 0.0, 0.3333, 0.1306], ["Si", 0.1667, 0.6667, 0.1741], ["Si", 0.3333, 0.0, 0.1741], ["Si", 0.1667, 0.1667, 0.1741], ["Si", 0.3333, 0.5, 0.1741], ["Si", 0.5, 0.8333, 0.1741], ["Si", 0.5, 0.3333, 0.1741], ["Si", 0.6667, 0.6667, 0.1741], ["Si", 0.8333, 0.0, 0.1741], ["Si", 0.6667, 0.1667, 0.1741], ["Si", 0.8333, 0.5, 0.1741], ["Si", 0.0, 0.8333, 0.1741], ["Si", 0.0, 0.3333, 0.1741], ["C", 1.0, 0.5, 0.1885], ["C", 0.1667, 0.8333, 0.1885], ["C", 0.0, 0.0, 0.1885], ["C", 0.1667, 0.3333, 0.1885], ["C", 0.3333, 0.6667, 0.1885], ["C", 0.3333, 0.1667, 0.1885], ["C", 0.5, 0.5, 0.1885], ["C", 0.6667, 0.8333, 0.1885], ["C", 0.5, 1.0, 0.1885], ["C", 0.6667, 0.3333, 0.1885], ["C", 0.8333, 0.6667, 0.1885], ["C", 0.8333, 0.1667, 0.1885], ["Si", 1.0, 0.5, 0.2321], ["Si", 0.1667, 0.8333, 0.2321], ["Si", 0.0, 0.0, 0.2321], ["Si", 0.1667, 0.3333, 0.2321], ["Si", 0.3333, 0.6667, 0.2321], ["Si", 0.3333, 0.1667, 0.2321], ["Si", 0.5, 0.5, 0.2321], ["Si", 0.6667, 0.8333, 0.2321], ["Si", 0.5, 1.0, 0.2321], ["Si", 0.6667, 0.3333, 0.2321], ["Si", 0.8333, 0.6667, 0.2321], ["Si", 0.8333, 0.1667, 0.2321], ["C", 0.1667, 0.6667, 0.2467], ["C", 0.3333, 0.0, 0.2467], ["C", 0.1667, 0.1667, 0.2467], ["C", 0.3333, 0.5, 0.2467], ["C", 0.5, 0.8333, 0.2467], ["C", 0.5, 0.3333, 0.2467], ["C", 0.6667, 0.6667, 0.2467], ["C", 0.8333, 0.0, 0.2467], ["C", 0.6667, 0.1667, 0.2467], ["C", 0.8333, 0.5, 0.2467], ["C", 0.0, 0.8333, 0.2467], ["C", 0.0, 0.3333, 0.2467], ["H", 0.1667, 0.6667, 0.2713], ["H", 0.3333, 0.0, 0.2713], ["H", 0.1667, 0.1667, 0.2713], ["H", 0.3333, 0.5, 0.2713], ["H", 0.5, 0.8333, 0.2713], ["H", 0.5, 0.3333, 0.2713], ["H", 0.6667, 0.6667, 0.2713], ["H", 0.8333, 0.0, 0.2713], ["H", 0.6667, 0.1667, 0.2713], ["H", 0.8333, 0.5, 0.2713], ["H", 0.0, 0.8333, 0.2713], ["H", 0.0, 0.3333, 0.2713], ["Sc", 0.5967, 0.8374, 0.8141], ["O", 0.9929, 0.0079, 0.6708], ["O", 0.862, 0.2619, 0.7832], ["O", 0.1567, 0.8366, 0.6693], ["O", 0.7207, 0.4977, 0.7223], ["Sc", 0.0149, 0.8466, 0.6964], ["Sc", 0.2284, 0.2871, 0.8739], ["O", 0.0045, 0.5025, 0.963], ["O", 0.1346, 0.5866, 0.8406], ["O", 0.4859, 0.1403, 0.8653], ["O", 0.6574, 0.9942, 0.91], ["O", 0.9337, 0.5526, 0.7955], ["Ti", 0.3843, 0.6574, 0.8856], ["O", 0.6495, 0.0438, 0.8346], ["O", 0.4314, 0.7202, 0.8476], ["O", 0.7766, 0.9599, 0.7832], ["Ti", 0.5859, 0.3501, 0.7481], ["O", 0.2006, 0.3607, 0.7293], ["O", 0.8962, 0.2462, 0.9026], ["O", 0.8344, 0.8545, 0.7217], ["O", 0.6591, 0.2279, 0.7266], ["O", 0.3304, 0.0827, 0.7832], ["O", 0.6519, 0.3061, 0.6688], ["Ti", 0.2158, 0.9354, 0.7528], ["O", 0.6777, 0.6978, 0.8264], ["Sc", 0.8119, 0.3974, 0.6999], ["O", 0.5688, 0.4886, 0.7707], ["O", 0.4956, 0.489, 0.9611], ["O", 0.9944, 0.7668, 0.8455], ["O", 0.6245, 0.9488, 0.7185], ["O", 0.9845, 0.4252, 0.7289], ["Sc", 0.6999, 0.682, 0.9311], ["Ti", 0.1043, 0.7241, 0.8227], ["Sc", 0.6616, 0.6406, 0.6989], ["O", 0.2889, 0.8968, 0.8373], ["Sc", 0.8312, 0.7888, 0.8608], ["O", 0.2665, 0.662, 0.7277], ["Ti", 0.3356, 0.3263, 0.9425], ["O", 0.8591, 0.98, 0.8485], ["O", 0.6224, 0.2535, 0.7849], ["Sc", 0.0221, 0.4239, 0.8726], ["O", 0.4861, 0.9757, 0.6695], ["Sc", 0.0811, 0.6146, 0.7567], ["O", 0.0412, 0.1682, 0.7823], ["O", 0.3295, 0.1746, 0.9624], ["Sc", 0.8707, 0.0728, 0.9272], ["O", 0.8261, 0.6684, 0.9621], ["O", 0.3246, 0.3633, 0.7953], ["Sc", 0.4756, 0.0544, 0.8108], ["Sc", 0.2286, 0.216, 0.7015], ["Sc", 0.6818, 0.1449, 0.8768], ["O", 0.5014, 0.9851, 0.9622], ["Sc", 0.2042, 0.1481, 0.802], ["O", 0.8853, 0.877, 0.911], ["Ti", 0.5449, 0.5134, 0.8142], ["O", 0.041, 0.9337, 0.782], ["O", 0.4506, 0.6354, 0.7946], ["O", 0.8999, 0.1242, 0.7315], ["O", 0.8396, 0.3127, 0.8438], ["O", 0.1881, 0.3391, 0.9621], ["Sc", 0.2672, 0.5067, 0.8211], ["O", 0.1187, 0.1437, 0.9125], ["Sc", 0.3779, 0.5111, 0.7571], ["Ti", 0.7893, 0.3796, 0.8091], ["Sc", 0.1549, 0.6787, 0.9358], ["O", 0.995, 0.4858, 0.6699], ["Ti", 0.4332, 0.7824, 0.7067], ["O", 0.331, 0.687, 0.9617], ["O", 0.333, 0.1594, 0.6693], ["O", 0.1826, 0.9195, 0.9023], ["O", 0.6559, 0.4282, 0.8305], ["O", 0.4187, 0.4505, 0.8489], ["Ti", 0.0718, 0.9645, 0.9276], ["O", 0.838, 0.6759, 0.6705], ["O", 0.8439, 0.1874, 0.961], ["O", 0.1452, 0.8353, 0.9609], ["O", 0.9933, 0.0082, 0.9632], ["O", 0.3617, 0.9589, 0.7271], ["O", 0.2255, 0.1212, 0.8485], ["O", 0.5152, 0.505, 0.6697], ["Ti", 0.2903, 0.011, 0.8676], ["O", 0.8228, 0.1446, 0.6702], ["Ti", 0.513, 0.8574, 0.9355], ["O", 0.5004, 0.6607, 0.7214], ["Sc", 0.5888, 0.3991, 0.8774], ["O", 0.7057, 0.3256, 0.9013], ["O", 0.4023, 0.3331, 0.9036], ["Ti", 0.7973, 0.9965, 0.6975], ["O", 0.0597, 0.7593, 0.7328], ["O", 0.1722, 0.3338, 0.6696], ["O", 0.9904, 0.5296, 0.908], ["O", 0.6741, 0.8283, 0.6701], ["O", 0.663, 0.8383, 0.9612], ["Sc", 0.6851, 0.0842, 0.7571], ["Sc", 0.4781, 0.125, 0.6966], ["O", 0.0932, 0.3028, 0.8422], ["Ti", 0.9274, 0.9751, 0.7593], ["O", 0.1951, 0.7874, 0.7836], ["Sc", 0.8883, 0.1386, 0.822], ["O", 0.1592, 0.4774, 0.7786], ["O", 0.7049, 0.3459, 0.9616], ["O", 0.1332, 0.0337, 0.7272], ["O", 0.4247, 0.2713, 0.7251], ["O", 0.3461, 0.7856, 0.9075], ["O", 0.5292, 0.6991, 0.9125], ["Sc", 0.1591, 0.4879, 0.6964], ["O", 0.7083, 0.6026, 0.8901], ["Ti", 0.8453, 0.3648, 0.9325], ["Ti", 0.0295, 0.3087, 0.7577], ["O", 0.2256, 0.4738, 0.8904], ["O", 0.5212, 0.9427, 0.7829], ["O", 0.3331, 0.6632, 0.6706]]}, "definitions": "The barrier for holes is the channel's valence edge less the insulator's, and that for electrons is the insulator's conduction edge less the channel's. By our own rule, the glass's valence edge passes over one filled level for every 20 anions, which in oxides usually puts it 0.2 to 0.7 eV under the highest, and with nitrogen can put it further. Its conduction edge passes over up to as many empty levels that are spread over fewer than ten atoms.", "run_times": ["r²SCAN and HSE06 on the channel's crystal (8 atoms): 8 s on 16 vCPUs (Intel Xeon).", "melt, quench and vibrations of the glass with PET-MAD, 6 runs (108 atoms): 1,281 to 2,616 s each on 4 vCPUs (AMD EPYC, Intel Xeon).", "r²SCAN relaxation of the glass in the DFT code, 6 runs (108 atoms): 129 to 663 s each on 16 vCPUs (AMD EPYC, Intel Xeon).", "levels of the glass in the DFT code, once with HSE06 and twice with dielectric-dependent PBE0, 6 runs (108 atoms): 391 to 522 s each on 16 vCPUs (AMD EPYC, Intel Xeon).", "melt and quench of the insulator on the channel with PET-MAD, 10 runs (280 atoms): 583 to 1,623 s each on 16 vCPUs (AMD EPYC, Intel Xeon).", "r²SCAN relaxation of the stack in the DFT code, 10 runs (376 atoms): 268 to 751 s each on 16 vCPUs (AMD EPYC, Intel Xeon)."]}